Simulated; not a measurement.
{"formula": "CrXeF6", "space_group": "P2_1/c", "property": "refractive index and optical absorption", "method": {"name": "r²SCAN+U+rVV10 by independent particles, moved to HSE06's gap, without excitons, local fields, phonons or spin–orbit coupling", "program": "dft", "known_error": "We have no test on magnets, and in our tests on 54 other crystals with direct gaps over 1.2 eV, it missed the refractive index measured below the gap by 3% on average."}, "notes": ["The onsets share the error of HSE06's gap. In our tests on 44 magnetic insulators of 3d metals, HSE06 missed the measured gap, mostly an edge of absorption, by 0.7 eV on average, and was usually too wide.", "Coordinates of k are in the reciprocal axes of the conventional cell.", "The remaining notes are on the crystal's structure and ground state.", "In our tests on five chlorides and bromides, the gap in r²SCAN with a U was up to 1.5 eV too narrow. We have tested no fluoride, whose gap may be several eV too narrow.", "r²SCAN+U+rVV10 can choose the wrong magnetic order, or give one to a crystal that really has none."], "caution": "Some of these results are doubtful; see the notes after them.", "values": {"refractive_index_at_long_wavelengths": 1.65, "electronic_permittivity": 2.73, "refractive_index_at_589_nm": 1.68, "refractive_index_at_589_nm_by_polarisation": {"along b": 1.51, "at 26° from a": 1.62, "at 11° from c": 1.9}, "birefringence_at_long_wavelengths": 0.363, "birefringence_at_589_nm": 0.392, "abbe_number": 31, "onset_of_direct_absorption_at_1_per_μm_eV": 4.22, "onset_above_band_gap_eV": 0.77, "onset_of_direct_absorption_at_10_per_μm_eV": 5.33, "direct_absorption_at_589_nm_per_μm": 0, "efficiency_of_an_ideal_solar_cell_0.5_μm_thick_by_direct_absorption_percent": 0.2}, "structure": {"cell": {"a": 7.339, "b": 7.192, "c": 12.325, "beta": 126.73}, "sites": [["Cr", "4e", 0.0119, 0.0942, 0.259], ["Xe", "4e", 0.3801, 0.6544, 0.6126], ["F", "4e", 0.0316, 0.1524, 0.8104], ["F", "4e", 0.1037, 0.1553, 0.1602], ["F", "4e", 0.1593, 0.549, 0.1887], ["F", "4e", 0.2715, 0.0475, 0.4087], ["F", "4e", 0.2953, 0.6488, 0.4147], ["F", "4e", 0.4744, 0.6508, 0.7973]], "relaxed_in": "r²SCAN+U+rVV10 (U = 1 eV on Cr)", "starting_structure": "a measured one from the Crystallography Open Database"}, "ground_state": {"method": "r²SCAN+U+rVV10", "program": "dft", "energy_above_hull_meV_per_atom": 4, "magnetic_order": "antiferromagnetic"}, "notes_on_the_results": {"notes": ["Every transition is moved up by 1.87 eV, which makes the least direct gap 3.46 eV, as in HSE06. That is also its band gap, to within 0.02 eV.", "The transition across r²SCAN+U+rVV10's least direct gap, at the zone-boundary point k = (0, 0.5, 0), is forbidden or nearly so: its Kane energy 2|p|²/m is under 0.01 eV. No transition at that point up to 3.0 eV higher has a mean Kane energy of 1 eV.", "Direct absorption that is under 1 per μm, but can still matter in a thick piece, begins at the least direct gap of 3.46 eV.", "Some polarisation reaches 1 per μm at 3.46 eV, but from 3.52 to 4.20 eV none does, and only at 4.23 eV do they all. The first polarisation lies at 6° from c and the last at 17° from c, 23° apart. In between, the strongest absorption falls back to 0.00 per μm, at 3.96 eV.", "Up to 10 eV, the mean ε₂, smoothed, has peaks of 0.51 at 4.4 eV, 1.9 at 5.7 eV and 4.3 at 7.2 eV.", "The shift exceeds the gap that it corrects, so the strength of the absorption near the edge is uncertain. Where that absorption is strong, the index is uncertain too, even at long wavelengths. In a magnet one shift for all transitions is crude, and those within an ion's own shell, which colour many such crystals, are missing. Local fields would lower the index and the absorption most for light polarised perpendicular to its chains. If p, d or f levels of Xe form a band edge, spin–orbit coupling mixes them, which can brighten a weak or forbidden transition, though not one that parity forbids, and can shrink the spread between polarisations.", "A weaker band lies below the main absorption, and the onset at 1 per μm may be either's.", "The remaining notes are on the crystal's structure and ground state.", "Its volume ends 5% smaller than in the measured structure from which it began. The calculation leaves out thermal and zero-point expansion."]}, "run_times": {"this_property": ["HSE06 single point with band energies (32 atoms, 18 k-points, bands at 7 k-points, spin-polarised): 5.2 min on 16 vCPUs (AMD EPYC).", "r²SCAN+U+rVV10 single point with independent-particle optics, 2 runs (32 atoms, 72 k-points, spin-polarised): 4.1 min (1 k-point for the optics, 68 empty bands) and 33 min (126 empty bands) on 16 vCPUs (AMD EPYC).", "Together these used 11 vCPU-hours."]}}